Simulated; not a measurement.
{"formula": "Y2Ru2Si2C", "space_group": "C2/m", "property": "surface energy and work function", "of": {"face": "(1 0 0)", "terminations": ["C, with Y at 0.53 Å beneath it as cut", "Y, with Si at 0.78 Å beneath it as cut"]}, "method": {"name": "r²SCAN on a slab", "program": "dft", "known_error": "In our r²SCAN tests, work functions were 0.2 eV too low on average and up to 0.7 (37 faces of 16 crystals), and five elements' mean surface energies within 21% of measurement; compounds' are untested."}, "notes": ["The surface stress is rough: in our test on one face of a metal, it went from 0.8 to 1.9 N/m with the mesh and the thickness.", "The slab's two sides differ, so its energy and stress are their means, and any pair of numbers is in the order of the terminations.", "The slab is bare and stoichiometric. A learned potential (PET-OMat) chose its cut and starting positions, from which r²SCAN relaxed it, with its middle held. A reconstruction may have been missed, and no other thickness was tried."], "values": {"mean_surface_energy_J_per_m2": 1.93, "work_function_eV": [3.22, 2.69], "mean_tensile_surface_stress_averaged_over_directions_N_per_m": 1.3, "outer_atoms_move_out_from_slab_middle_A": [{"C": -0.33}, {"Y": -0.24}]}, "structure": {"cell": {"a": 10.899, "b": 4.033, "c": 6.868, "beta": 128.9}, "sites": [["Y", "4i", 0.4371, 0, 0.1711], ["Ru", "4i", 0.2048, 0, 0.3085], ["Si", "4i", 0.1545, 0, 0.6058], ["C", "2a", 0, 0, 0]], "relaxed_in": "r²SCAN", "starting_structure": "a calculated one, made by putting other elements into a structure from the Materials Project or the Crystallography Open Database and relaxing it with the learned potential PET-OMat", "slab": {"atoms": 28, "thickness_A": 17.0, "surface_cell": {"a": 4.03, "b": 6.87, "gamma": 90.0}}}, "ground_state": {"method": "r²SCAN", "program": "dft", "energy_above_hull_meV_per_atom": 0, "magnetic_order": "none"}, "notes_on_the_results": {"notes": ["The cut breaks 21.7 Y–Ru (3.16 to 3.24 Å), 14.4 Y–Si (3.12 Å), 7.2 Y–C (2.63 Å), 3.6 Ru–C (1.88 Å) and 3.6 Y–Y (3.38 Å) bonds per nm², for the two new faces together.", "Another cut of this face gives 1.9 J/m²."]}, "run_times": {"this_property": ["The learned potential PET-OMat, first guess at the structure, which DFT may not use (7 atoms): 11 s on 4 vCPUs (AMD EPYC).", "The learned potential PET-OMat, screening and relaxations of candidate slabs, 3 runs (at most 112 atoms): from 33 s (1 face) to 3.8 min (14 faces) on 16 vCPUs, summing to 5.0 min.", "r²SCAN relaxation in a fixed cell, 5 runs (cell with vacuum): from 55 s (21 atoms, 81 k-points, 6 steps) to 1.8 min (56 atoms, 27 k-points, 6 steps) on 16 vCPUs (Intel Xeon), summing to 6.5 min.", "r²SCAN single point, 10 runs: from 50 s (21 atoms, 196 k-points, cell with vacuum) to 2.5 min (56 atoms, 56 k-points, cell with vacuum) on 16 vCPUs (Intel Xeon), summing to 12 min.", "Together these used 6.2 vCPU-hours.", "These runs were for 5 cuts of its faces together."]}}